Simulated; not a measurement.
{"formula": "MgSnP2O7", "space_group": "P-1", "property": "Bader charges", "method": {"name": "r²SCAN, with Bader's analysis of the density", "program": "our DFT code", "known_error": "In our tests on over 100 crystals, our DFT code's and VASP's mean charges of an element differed by 0.01 e in the median, and by about 0.3 e at most, in perchlorates, where our DFT code's match a calculation with all the electrons."}, "notes": ["Sites are numbered by element in the order of the structure's list, and are given only where an element's atoms differ by 0.05 e or more.", "A Bader charge is not an oxidation state: in a salt it's usually smaller, and in an alloy it also counts how the atoms share the space.", "Our own script averages the atoms' charges, and gives any maximum of the density on a bond between two like atoms of a non-metal or metalloid to those atoms.", "The values leave out spin–orbit coupling.", "The remaining notes are on the crystal's structure and ground state.", "The gap in r²SCAN is typically 20 to 30% too narrow, by our tests."], "caution": "The crystal's structure or ground state is in some doubt; see the notes after the results.", "values": {"mean_charges_e": {"Mg": 1.8, "Sn": 1.52, "P": 3.88, "O": -1.58}, "charges_of_unlike_sites_e": {"O1": -1.6, "O2": -1.62, "O3": -1.61, "O4": -1.59, "O5": -1.52, "O6": -1.53, "O7": -1.6}, "mean_basin_volumes_Å3": {"Mg": 5.5, "Sn": 19.5, "P": 2.8, "O": 15.0}}, "structure": {"cell": {"a": 6.599, "b": 6.617, "c": 6.854, "alpha": 83.24, "beta": 87.95, "gamma": 65.54}, "sites": [["Mg", "2i", 0.1779, 0.3839, 0.1766], ["Sn", "2i", 0.3912, 0.7449, 0.3476], ["P", "2i", 0.1637, 0.1747, 0.635], ["P", "2i", 0.2616, 0.7558, 0.8855], ["O", "2i", 0.0621, 0.6371, 0.3425], ["O", "2i", 0.1221, 0.6182, 0.9149], ["O", "2i", 0.136, 0.9456, 0.7075], ["O", "2i", 0.2354, 0.1528, 0.4208], ["O", "2i", 0.2574, 0.8765, 0.0618], ["O", "2i", 0.3373, 0.1798, 0.7713], ["O", "2i", 0.5011, 0.3748, 0.1825]], "relaxed_in": "r²SCAN", "starting_structure": "a calculated one from the Alexandria database"}, "ground_state": {"method": "r²SCAN", "program": "our DFT code", "energy_above_hull_meV_per_atom": 53, "magnetic_order": "none"}, "notes_on_the_results": {"notes": ["The remaining notes are on the crystal's structure and ground state.", "Another structure of this formula, one from the Materials Project in space group P2_1/c, lies 17 meV per atom below the crystal."]}, "run_times": {"this_property": ["Our DFT code, r²SCAN single point with Bader charges (22 atoms, 180 k-points): 14 s on 16 vCPUs (AMD EPYC)."]}}